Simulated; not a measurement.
{"formula": "Ba3ZnSb2O9", "space_group": "P6_3/mmc", "property": "Seebeck coefficient against doping and temperature", "of": {"carriers": "electrons"}, "method": {"name": "Boltzmann equation at a constant relaxation time, on HSE06's bands with spin–orbit coupling, as our own script fitted them to its levels and r²SCAN's", "program": "The DFT code and BoltzTraP2 26.3.1", "known_error": "In our only tests with gaps over 1 eV in r²SCAN, on three oxides and TiCoSb, whose gaps reach 2.2 eV, it fell short of all 14 measured coefficients, typically by a third. Our checks add no k-points between the lines that a note describes, so a value can occasionally be off by several times what they show, above all where many bands cross near an edge, as in a supercell."}, "notes": ["Each mass is that of one parabolic band with as many electrons and the same conductivity or Seebeck coefficient.", "The values without an axis are for grains of all orientations side by side.", "While one sign of carrier conducts, the coefficient depends on how the relaxation time changes with energy, and not on its length. The second set of values has scattering in proportion to the density of states, which in doped crystals missed measurements by more, nearly always falling short, and sometimes had the wrong sign.", "The highest power factor is sought among the dopings of 10¹⁷ to 10²¹ per cm³ that give the coefficient the carriers' own sign, and leave the Fermi level within 0.5 eV of the gap.", "Doping only moves the Fermi level in the static crystal's bands, which is crude at 10²¹ per cm³. Phonon drag and polarons are left out, and whether the crystal can be so doped or so heated isn't calculated.", "The remaining notes are on the crystal's structure and ground state.", "The gap in r²SCAN is typically 20 to 30% too narrow, by our tests."], "structure": {"cell": {"a": 5.865, "c": 14.493}, "sites": [["Ba", "2b", 0, 0, 0.25], ["Ba", "4f", "1/3", "2/3", 0.088], ["Zn", "2a", 0, 0, 0], ["Sb", "4f", "1/3", "2/3", 0.6516], ["O", "6h", 0.5185, 0.037, 0.25], ["O", "12k", 0.1693, 0.3386, 0.5841]], "relaxed_in": "r²SCAN", "starting_structure": "a measured one from the Crystallography Open Database"}, "values": {"net_doping_per_cm3": [1e+18, 1e+19, 1e+20, 1e+21], "seebeck_coefficient_microvolt_per_K": {"300 K": [-348, -164, -46, null], "600 K": [-438, -245, -89, null], "900 K": [-492, -297, -125, null]}, "seebeck_coefficient_with_scattering_by_density_of_states_microvolt_per_K": {"300 K": [-304, -125, -25, null], "600 K": [-390, -199, -55, null], "900 K": [-441, -247, -83, null]}, "seebeck_coefficient_by_axis_microvolt_per_K": {"a": {"300 K": [-348, -164, -47, null], "600 K": [-439, -246, -89, null], "900 K": [-493, -298, -125, null]}, "c": {"300 K": [-347, -163, null, null], "600 K": [-438, -245, null, null], "900 K": [-492, -297, -125, null]}}, "conductivity_over_relaxation_time_1e18_per_ohm_m_s": {"300 K": [0.086, 0.85, 7.7, null], "600 K": [0.083, 0.82, 7.7, null], "900 K": [0.08, 0.79, 7.5, null]}, "conductivity_over_relaxation_time_by_axis_1e18_per_ohm_m_s": {"a": {"300 K": [0.086, 0.85, 7.9, null], "600 K": [0.084, 0.83, 7.8, null], "900 K": [0.081, 0.8, 7.6, null]}, "c": {"300 K": [0.084, 0.83, 7.4, null], "600 K": [0.081, 0.8, 7.4, null], "900 K": [0.078, 0.77, 7.3, null]}}, "fermi_level_above_the_conduction_band_bottom_eV": {"300 K": [-0.04, 0.04, 0.23, null], "600 K": [-0.13, 0.0, 0.22, null], "900 K": [-0.25, -0.06, 0.2, null]}, "conductivity_mass_in_electron_masses": {"300 K": [0.33, 0.33, 0.36, null], "600 K": [0.34, 0.34, 0.37, null], "900 K": [0.35, 0.35, 0.38, null]}, "seebeck_mass_in_electron_masses": {"300 K": [0.32, 0.32, 0.33, null], "600 K": [0.33, 0.33, 0.34, null], "900 K": [0.33, 0.33, 0.34, null]}, "highest_power_factor_over_relaxation_time_1e10_W_per_m_K2_s": {"300 K": 2.3, "600 K": 6.5, "900 K": 12}, "doping_at_that_power_factor_per_cm3": {"300 K": 2e+19, "600 K": 5e+19, "900 K": 9e+19}, "seebeck_coefficient_at_that_power_factor_microvolt_per_K": {"300 K": -130, "600 K": -132, "900 K": -132}, "gap_of_these_bands_eV": 4.13}, "ground_state": {"method": "r²SCAN", "program": "dft", "energy_above_hull_meV_per_atom": 0, "magnetic_order": "none"}, "notes_on_the_results": {"notes": ["The bands are r²SCAN's, corrected by a fit to HSE06's own levels at 36 k-points. Near the edges the fit misses a point that is left out of it by about 6 meV, on average.", "The bands have a gap of 4.13 eV, against a gap of 3.09 eV in r²SCAN with spin–orbit coupling.", "The sums count the calculated bands' states within 1.2 eV of the band edges, with BoltzTraP2's limit on the Fermi function's argument (fd._FD_XMAX) set to 60. For the second set, our script finds the mean squared velocity at each energy in bins of 0.005 meV, on up to eight randomly shifted k-meshes.", "BoltzTraP2 interpolated the bands from 133 k-points that symmetry leaves distinct, and misses further points near the edges by about 2 meV. The crystal's lattice planes lie up to 14.5 Å apart, so each k-point near a band edge was put on a line of 12 across the zone, at right angles to those planes. As a check, the sums were repeated with lines of half as many, and with a Fourier series that is smoother from one line to the next, each time with other random shifts. That changes the given tables of Seebeck coefficients and conductivities by 5% or less, with a coefficient's size taken as at least 86 μV/K and at most 500. Any that it changes by over 5%, or doesn't give, is null, as is an axis's coefficient wherever its conductivity is. So is any mass or power factor that rests on one, or itself changes by over 10%, or whose best doping isn't settled.", "A Seebeck coefficient is also null where the Fermi level would lie over 0.5 eV beyond the gap, which wasn't calculated."]}, "run_times": {"this_property": ["r²SCAN+SOC single point with band energies, 5 runs (30 atoms, 32 k-points): from 18 s (bands at 6 k-points) to 85 s (bands at 64 k-points) on 16 vCPUs (AMD EPYC), summing to 3.2 min.", "Gaussian-process model of a hybrid's correction to the bands, 3 runs: 1 to 2 s each on 4 vCPUs (AMD EPYC), summing to 4 s.", "HSE06+SOC single point with band energies, 5 runs (30 atoms, 18 k-points, bands at 6 k-points, light settings): 2.5 to 3.5 min each on 32 vCPUs, summing to 15 min.", "r²SCAN+SOC single point with band energies, 2 runs (30 atoms, 32 k-points, bands at 37 k-points): 68 s to 2.0 min each on 16 vCPUs (Intel Xeon).", "BoltzTraP2, band interpolation and Boltzmann transport, 3 runs (30 atoms, 27 bands): from 19 s to 22 s (both of those: 133 irreducible k-points) on 4 vCPUs (AMD EPYC), summing to 61 s.", "Together these used 9.6 vCPU-hours."]}}